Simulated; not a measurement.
{"material": "amorphous SiO₂/largely crystalline HfO₂ with an oxide layer of 50% Po and 50% Zr", "family": "dipole layers between amorphous silica and largely crystalline hafnia", "design": {"dopant": "Zr", "codopant": "Po", "share": 50}, "added_cations_1e14_per_cm2": {"Po": 3.63, "Zr": 3.63}, "method": "Learned potentials made this structure. NEP89 quenched the two films, and PET-MAD relaxed them, and then, with every mass set to 25 u, melted the middle of the stack at 5000 K, held it at 3200 K for 4.5 ps, cooled it to 1400 K in 9 ps and then to 100 K, and relaxed it. r²SCAN at 500 eV (PAW, Γ point, dipole correction) then relaxed it for up to 12 steps, towards 0.12 eV/Å. Atoms tagged 0 stayed where the potentials put them, and those tagged 2 moved as one body. The undoped stacks' and crystalline oxides' values were calculated beforehand in the DFT code, with the same PAW files. A threshold shift is the vacuum step of a blank, which is the same stack with a layer of HfO₂, less this stack's.", "check_against_measurements": "This method missed its check: for six elements, differences between mean shifts were 0.32 V off, where 0.25 was allowed and predicting no change gives 0.44. That supports a large change's direction, and not its size. The other quantities are unchecked. No measured shift was compared for Po. No measured shift was compared for Zr.", "limits": "There is no silicon channel, gate metal or fixed charge, and the layer was put at the interface by hand. The potentials have no explicit long-range electrostatics. PET-MAD's energies favour large dipoles more than r²SCAN's do, so it probably exaggerates differences between layers. The slab's free faces can set its gap. The melt's height is fixed by an assumed volume for each oxide, which the added thickness mostly repeats.", "note": "This is one small glass. Its step scatters from glass to glass by 0.6 to 1.2 V, depending on the layer, so only the mean of many is a prediction. A state's shares are as the DFT code divides it among the atoms, and another division would give other shares.", "zero_of_the_shifts": "The blank only adds HfO₂ to HfO₂, which should shift nothing, yet its vacuum step lies 0.26 ± 0.05 V from that of the stack with no layer, for an unknown cause. So the zero of these shifts is unsure by about that much, and those from the blank were mostly more negative than the measured ones.", "threshold_shift_of_all_cells_V": {"mean": -0.656, "standard_error": 0.065, "cells": 125, "mean_from_the_stack_with_no_layer": -0.385}, "r2SCAN": {"vacuum_step_hafnia_less_silica_eV": -1.328, "slab_gap_eV": 3.672, "highest_filled_state_shares": {"O": 0.95, "Si": 0.0, "Hf": 0.04, "Zr": 0.0, "Po": 0.0}, "lowest_empty_state_shares": {"O": 0.48, "Si": 0.02, "Hf": 0.04, "Zr": 0.01, "Po": 0.45}, "threshold_shift_V": -0.265, "largest_force_left_eV_per_angstrom": 0.099, "dopants": {"Po": {"effective_coordination_number": 3.71, "oxygen_bond_angstrom": 2.089, "share_of_its_oxygens_on_Si": 0.33, "share_of_its_oxygens_on_Hf": 0.53}, "Zr": {"effective_coordination_number": 5.43, "oxygen_bond_angstrom": 2.081, "share_of_its_oxygens_on_Si": 0.21, "share_of_its_oxygens_on_Hf": 0.58}}, "Si_O_Si_bridges": 43, "oxygens_on_one_Si": 10, "O_O_bonds": 0}, "structure_from_the_learned_potentials": {"cell_angstrom": [10.5, 10.5, 29.0], "elements": "O O O Si O Si O Si O O O Si Si O Si O Si O O Si O O O Si Si O O O Si Si O Si O Si O Si O Si O Si O O Si O Si O O O O Si O O O O O O O O O O Si O Si O Si O O O O O Si O O O O O Hf O Hf Hf Hf Hf O O O O Hf O O Hf O O Hf O O Hf O O Hf O O O Hf O O O O Hf O Hf Hf O O O Hf O Hf O Hf O Hf O O Hf O O O O O O O O O O Hf Hf O Hf O Hf O O Hf O O O O O O Zr O Po Zr Zr O O Po Po O Zr Po O O O O O O O", "tags": "000101100101110000010110110111000110101010011011010010101100001101010001111121112211212122222212221121112121221222111212111222212112112122122112111111111111111111111111", "positions_angstrom": [[5.747, 2.725, 7.403], [1.735, 3.892, 5.434], [0.318, 4.396, 7.58], [6.326, 3.02, 8.855], [6.294, 5.914, 7.263], [5.013, 3.769, 11.342], [1.866, 3.906, 9.691], [0.259, 4.372, 5.953], [9.318, 0.576, 5.172], [9.71, 9.315, 13.913], [5.131, 6.697, 5.167], [8.599, 9.04, 15.047], [0.893, 4.962, 8.946], [0.769, 2.667, 11.636], [8.843, 1.992, 5.832], [10.344, 5.91, 5.55], [7.461, 5.685, 8.365], [9.013, 8.357, 5.812], [1.593, 8.544, 7.536], [5.802, 9.177, 11.354], [6.5, 4.325, 5.212], [5.496, 9.015, 9.756], [8.263, 5.793, 12.035], [5.953, 2.95, 5.814], [1.621, 7.844, 9.002], [6.526, 7.8, 11.837], [3.918, 0.04, 8.399], [10.12, 5.296, 9.946], [0.55, 9.843, 13.249], [4.211, 8.958, 8.776], [9.634, 3.344, 5.343], [9.035, 6.769, 6.014], [1.346, 0.962, 8.205], [1.892, 3.811, 11.313], [5.981, 2.572, 11.972], [6.416, 5.857, 5.633], [0.389, 7.981, 10.05], [2.049, 9.017, 6.054], [6.917, 1.745, 9.656], [10.226, 0.905, 8.235], [7.089, 6.422, 9.74], [4.352, 7.884, 7.506], [3.193, 3.701, 6.162], [1.787, 6.27, 8.681], [6.876, 6.292, 11.348], [0.735, 9.336, 5.196], [2.974, 8.418, 9.687], [2.36, 5.853, 16.681], [9.304, 1.963, 7.401], [7.078, 1.544, 11.26], [8.743, 6.346, 7.587], [9.842, 10.011, 7.509], [3.452, 3.551, 11.779], [4.4, 3.028, 5.249], [5.677, 5.217, 11.74], [3.531, 5.275, 6.643], [5.108, 3.636, 9.733], [2.34, 9.255, 16.301], [7.236, 1.981, 5.497], [2.794, 10.474, 6.161], [9.833, 9.723, 5.909], [7.792, 6.409, 5.059], [10.108, 1.572, 11.307], [8.574, 1.979, 11.8], [3.943, 6.858, 6.269], [9.861, 1.194, 9.764], [7.516, 4.09, 8.682], [5.74, 5.528, 15.95], [2.828, 7.73, 5.456], [3.059, 2.506, 7.284], [2.815, 0.906, 7.514], [3.646, 0.2, 18.053], [1.482, 5.252, 11.991], [0.714, 0.211, 18.061], [3.909, 2.921, 18.211], [9.231, 5.477, 20.022], [0.459, 5.67, 23.511], [8.18, 7.602, 18.118], [6.15, 0.738, 15.1], [0.54, 1.502, 19.8], [2.21, 8.335, 22.406], [7.458, 5.671, 23.511], [2.209, 0.253, 20.124], [0.068, 5.396, 17.846], [7.459, 6.924, 21.927], [5.626, 2.812, 20.299], [9.208, 8.334, 22.409], [4.121, 0.357, 14.818], [7.456, 4.2, 22.123], [5.705, 3.084, 22.413], [0.457, 9.45, 22.123], [9.207, 4.523, 23.938], [7.46, 0.419, 23.517], [7.456, 1.673, 21.935], [5.756, 8.032, 20.075], [0.458, 0.418, 23.517], [5.713, 9.772, 23.938], [2.208, 4.521, 23.941], [2.235, 4.185, 18.164], [2.243, 2.856, 20.248], [7.461, 9.452, 22.12], [2.226, 8.02, 20.307], [9.12, 3.987, 18.639], [7.2, 9.713, 14.557], [5.703, 1.716, 23.889], [2.124, 5.564, 19.675], [2.206, 6.964, 23.879], [0.399, 6.688, 19.777], [5.708, 6.966, 23.881], [3.957, 5.671, 23.509], [5.707, 4.052, 18.738], [3.955, 4.198, 22.121], [9.206, 9.77, 23.941], [9.21, 1.714, 23.889], [2.15, 9.286, 18.649], [9.22, 8.071, 20.313], [7.505, 6.734, 19.849], [2.206, 1.711, 23.892], [9.341, 9.369, 18.39], [5.706, 4.525, 23.935], [3.836, 1.522, 19.784], [4.23, 5.408, 18.203], [8.451, 7.418, 15.123], [2.206, 3.081, 22.416], [0.458, 6.923, 21.926], [3.958, 6.924, 21.926], [2.211, 9.769, 23.936], [9.355, 0.362, 19.855], [9.21, 6.964, 23.883], [9.165, 2.808, 20.306], [0.432, 2.992, 18.451], [0.458, 1.671, 21.934], [9.988, 4.043, 13.891], [7.317, 2.306, 14.789], [9.206, 3.083, 22.415], [4.005, 6.686, 19.829], [3.955, 1.672, 21.934], [5.711, 8.335, 22.407], [7.345, 5.266, 18.293], [3.96, 0.418, 23.516], [3.963, 9.451, 22.122], [3.802, 8.022, 18.26], [7.437, 1.263, 19.827], [0.458, 4.198, 22.124], [3.84, 7.48, 14.596], [0.506, 8.092, 18.353], [1.605, 0.215, 14.159], [8.674, 4.727, 16.111], [7.44, 10.019, 18.726], [3.277, 9.109, 13.781], [1.434, 3.582, 16.2], [2.401, 0.721, 16.133], [5.531, 9.537, 18.258], [4.211, 6.76, 16.413], [1.51, 8.581, 12.874], [5.726, 5.493, 20.189], [0.5, 5.275, 15.748], [10.367, 6.532, 11.55], [4.489, 9.399, 12.262], [7.365, 6.562, 16.569], [8.039, 4.124, 14.194], [5.883, 8.0, 16.83], [6.764, 10.493, 11.597], [5.975, 0.536, 16.937], [7.42, 2.727, 18.392], [0.1, 0.212, 11.987], [5.508, 0.358, 19.915], [9.091, 9.67, 16.434]]}, "structure_after_r2SCAN": {"cell_angstrom": [10.5, 10.5, 29.0], "elements": "O O O Si O Si O Si O O O Si Si O Si O Si O O Si O O O Si Si O O O Si Si O Si O Si O Si O Si O Si O O Si O Si O O O O Si O O O O O O O O O O Si O Si O Si O O O O O Si O O O O O Hf O Hf Hf Hf Hf O O O O Hf O O Hf O O Hf O O Hf O O Hf O O O Hf O O O O Hf O Hf Hf O O O Hf O Hf O Hf O Hf O O Hf O O O O O O O O O O Hf Hf O Hf O Hf O O Hf O O O O O O Zr O Po Zr Zr O O Po Po O Zr Po O O O O O O O", "tags": "000101100101110000010110110111000110101010011011010010101100001101010001111121112211212122222212221121112121221222111212111222212112112122122112111111111111111111111111", "positions_angstrom": [[5.747, 2.725, 7.403], [1.735, 3.892, 5.434], [0.318, 4.396, 7.58], [6.316, 3.026, 8.857], [6.294, 5.914, 7.263], [4.99, 3.774, 11.342], [1.823, 3.922, 9.736], [0.259, 4.372, 5.953], [9.318, 0.576, 5.172], [9.624, 8.816, 13.723], [5.131, 6.697, 5.167], [8.53, 8.525, 14.896], [0.875, 4.969, 8.95], [0.784, 2.526, 11.612], [8.843, 1.992, 5.832], [10.344, 5.91, 5.55], [7.461, 5.685, 8.365], [9.013, 8.357, 5.812], [1.593, 8.544, 7.536], [5.753, 9.101, 11.393], [6.5, 4.325, 5.212], [5.452, 8.987, 9.792], [8.328, 5.786, 11.994], [5.953, 2.95, 5.814], [1.586, 7.853, 9.002], [6.567, 7.766, 11.832], [3.918, 0.04, 8.399], [10.097, 5.31, 9.918], [0.432, 9.596, 13.215], [4.188, 8.952, 8.781], [9.634, 3.344, 5.343], [9.035, 6.769, 6.014], [1.346, 0.962, 8.205], [1.833, 3.761, 11.35], [5.942, 2.554, 11.952], [6.416, 5.857, 5.633], [0.331, 7.992, 10.012], [2.049, 9.017, 6.054], [6.88, 1.724, 9.644], [10.226, 0.905, 8.235], [7.094, 6.412, 9.74], [4.352, 7.884, 7.506], [3.193, 3.701, 6.162], [1.779, 6.274, 8.705], [6.915, 6.261, 11.351], [0.735, 9.336, 5.196], [2.941, 8.425, 9.684], [2.287, 5.399, 16.53], [9.304, 1.963, 7.401], [7.007, 1.5, 11.245], [8.743, 6.346, 7.587], [9.842, 10.011, 7.509], [3.425, 3.588, 11.79], [4.4, 3.028, 5.249], [5.716, 5.188, 11.748], [3.531, 5.275, 6.643], [5.095, 3.643, 9.731], [2.344, 8.787, 16.163], [7.236, 1.981, 5.497], [2.794, 10.474, 6.161], [9.833, 9.723, 5.909], [7.792, 6.409, 5.059], [10.075, 1.473, 11.335], [8.519, 1.924, 11.787], [3.943, 6.858, 6.269], [9.854, 1.105, 9.781], [7.516, 4.09, 8.682], [5.642, 5.046, 15.795], [2.828, 7.73, 5.456], [3.059, 2.506, 7.284], [2.815, 0.906, 7.514], [3.621, -0.331, 17.999], [1.281, 5.111, 12.108], [0.755, -0.246, 17.871], [3.885, 2.365, 18.129], [9.181, 4.956, 19.911], [0.404, 5.145, 23.412], [8.129, 7.074, 17.993], [6.049, 0.207, 14.976], [0.484, 0.992, 19.702], [2.155, 7.81, 22.307], [7.403, 5.146, 23.412], [2.134, -0.269, 20.028], [-0.014, 4.857, 17.692], [7.405, 6.398, 21.828], [5.583, 2.278, 20.201], [9.154, 7.809, 22.31], [4.019, -0.022, 14.775], [7.402, 3.674, 22.024], [5.651, 2.558, 22.314], [0.403, 8.924, 22.024], [9.152, 3.998, 23.839], [7.405, -0.106, 23.418], [7.402, 1.147, 21.836], [5.702, 7.503, 19.959], [0.404, -0.107, 23.418], [5.658, 9.246, 23.839], [2.154, 3.996, 23.841], [2.236, 3.628, 18.161], [2.206, 2.356, 20.108], [7.406, 8.927, 22.02], [2.175, 7.506, 20.205], [9.05, 3.471, 18.535], [7.124, 9.195, 14.434], [5.648, 1.19, 23.79], [2.046, 5.063, 19.582], [2.152, 6.438, 23.779], [0.328, 6.191, 19.701], [5.653, 6.441, 23.781], [3.902, 5.146, 23.41], [5.654, 3.53, 18.652], [3.9, 3.672, 22.021], [9.152, 9.245, 23.842], [9.155, 1.188, 23.79], [2.115, 8.753, 18.551], [9.153, 7.543, 20.201], [7.442, 6.222, 19.744], [2.151, 1.186, 23.792], [9.254, 8.829, 18.235], [5.651, 4.0, 23.836], [3.811, 0.968, 19.709], [4.146, 4.867, 18.11], [8.387, 6.908, 14.995], [2.151, 2.555, 22.316], [0.403, 6.397, 21.826], [3.904, 6.398, 21.826], [2.156, 9.244, 23.837], [9.341, -0.171, 19.688], [9.156, 6.439, 23.784], [9.104, 2.27, 20.197], [0.368, 2.483, 18.357], [0.403, 1.146, 21.834], [10.009, 3.071, 14.122], [7.194, 1.795, 14.701], [9.152, 2.558, 22.315], [3.954, 6.162, 19.73], [3.9, 1.147, 21.834], [5.656, 7.81, 22.307], [7.276, 4.753, 18.196], [3.906, -0.107, 23.417], [3.908, 8.926, 22.023], [3.736, 7.492, 18.157], [7.401, 0.74, 19.734], [0.404, 3.673, 22.024], [3.772, 7.085, 14.481], [0.451, 7.598, 18.265], [1.407, -0.121, 14.255], [8.517, 4.212, 15.989], [7.392, 9.501, 18.631], [3.166, 8.773, 13.804], [1.59, 3.006, 16.187], [2.29, 0.274, 16.175], [5.484, 9.01, 18.159], [4.142, 6.278, 16.273], [1.45, 8.415, 12.718], [5.665, 4.962, 20.094], [0.542, 4.625, 15.695], [10.337, 6.542, 11.514], [4.456, 9.211, 12.336], [7.306, 6.01, 16.431], [8.1, 3.482, 14.119], [5.832, 7.466, 16.747], [6.656, 10.472, 11.636], [5.933, -0.04, 16.807], [7.365, 2.197, 18.294], [-0.057, 0.11, 12.081], [5.476, -0.178, 19.833], [9.061, 9.154, 16.279]]}, "run_times": ["melt and quench of 2 cells with the learned potential PET-MAD, 64 runs (168 atoms): 2,238 to 5,325 s each on 4 vCPUs (AMD EPYC, Intel Xeon).", "r²SCAN relaxation, 127 runs (168 atoms): 553 to 5,381 s each on 16 vCPUs (AMD EPYC, Intel Xeon).", "HSE06 single point, 4 runs (168 atoms): 785 to 1,457 s each on 16 vCPUs (AMD EPYC, Intel Xeon)."]}